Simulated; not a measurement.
{"formula": "La2ZrPt3Ge4", "space_group": "P-4m2", "property": "relaxed structure and formation energy", "method": {"name": "r²SCAN", "program": "dft", "known_error": "On alloys and other crystals with few anions or none in our tests, it missed measured formation enthalpies by 0.05 eV per atom and volumes by 1.5% on average. Its competing phases and elements may have used any of our builds. Put on one zero, their energies agreed within 0.13 meV per atom in nine of ten, but about one magnetic run in fifty ended in another state."}, "notes": ["A learned potential took the relaxation's first steps, and DFT finished it. No distortion of lower symmetry was looked for, except any that an order of spins or orbitals brings, so the crystal may be unstable against one.", "The values with spin–orbit coupling rest on a further run, with no atom moved. All the others leave it out.", "The hull is built from a list of measured and predicted phases of these elements, in the same method. Most of those were relaxed by a learned potential and then loosely by DFT, which in a few left the potential's cell as it was.", "In our tests the cohesive energies of 22 transition metals missed by 0.4 eV per atom on average, and a compound carries its elements' errors in proportion.", "The states at the Fermi level are averaged over about 0.1 eV.", "A label such as Pt1 counts that element's sites, in the structure's order.", "Our list of phases has no other structure of this formula, so none was compared."], "structure": {"cell": {"a": 4.333, "c": 10.855}, "sites": [["La", "2g", 0, 0.5, 0.2664], ["Zr", "1a", 0, 0, 0], ["Pt", "1b", 0.5, 0.5, 0], ["Pt", "2g", 0, 0.5, 0.617], ["Ge", "1c", 0.5, 0.5, 0.5], ["Ge", "1d", 0, 0, 0.5], ["Ge", "2g", 0, 0.5, 0.8506]], "relaxed_in": "r²SCAN", "before_relaxation": {"source": "a calculated one from the Alexandria database", "space_group": "P-4m2", "cell": {"a": 4.342, "c": 10.977}, "sites": [["La", "2g", 0, 0.5, 0.2651], ["Zr", "1a", 0, 0, 0], ["Pt", "1b", 0.5, 0.5, 0], ["Pt", "2g", 0, 0.5, 0.6202], ["Ge", "1c", 0.5, 0.5, 0.5], ["Ge", "1d", 0, 0, 0.5], ["Ge", "2g", 0, 0.5, 0.851]]}}, "values": {"formation_energy_eV_per_atom": -1.032, "energy_above_hull_meV_per_atom": 71, "cohesive_energy_eV_per_atom": 5.64, "band_gap_eV": 0.0, "states_at_fermi_level_per_eV_per_atom": 0.4, "unenhanced_sommerfeld_coefficient_mJ_per_K2_per_mol_of_atoms": 0.94, "density_g_per_cm3": 10.14, "volume_Å3_per_atom": 20.38, "magnetic_order": "none", "formation_energy_with_spin_orbit_eV_per_atom": -1.022, "band_gap_with_spin_orbit_eV": 0.0, "states_at_fermi_level_with_spin_orbit_per_eV_per_atom": 0.41, "dimensions_of_bonding": 3, "is_polar": false, "nearest_neighbours_Å": {"Pt–Ge": 2.51, "Zr–Ge": 2.71, "La–Pt": 3.31}, "neighbours": {"La": "6 Pt (4 at 3.31 and 2 at 3.61 Å), 8 Ge (4 at 3.32 and 4 at 3.33 Å) and 2 Zr at 3.61 Å", "Zr": "4 Ge at 2.71 Å, 4 Pt at 3.06 Å and 4 La at 3.61 Å", "Pt1": "4 Ge at 2.71 Å, 4 Zr at 3.06 Å and 4 La at 3.61 Å", "Pt2": "5 Ge (4 at 2.51 and 1 at 2.54 Å) and 4 La at 3.31 Å", "Ge1 and Ge2": "4 Pt at 2.51 Å, 4 Ge at 3.06 Å and 4 La at 3.33 Å", "Ge3": "3 Pt (1 at 2.54 and 2 at 2.71 Å), 2 Zr at 2.71 Å and 4 La at 3.32 Å"}, "shortest_distances_of_other_pairs_Å": {"Pt–Pt": 3.98}, "lowest_mixture_of_other_formulas": [{"formula": "LaPtGe2", "space_group": "Cmcm", "share_of_atoms": 0.4, "formation_energy_eV_per_atom": -1.011, "structure_is_by_analogy": true}, {"formula": "LaPtGe", "space_group": "I4_1md", "share_of_atoms": 0.3, "formation_energy_eV_per_atom": -1.206, "structure_is_from": "the Materials Project"}, {"formula": "ZrPtGe", "space_group": "F-43m", "share_of_atoms": 0.3, "formation_energy_eV_per_atom": -1.122, "structure_is_by_analogy": true}], "energy_above_that_mixture_meV_per_atom": 71}, "notes_on_the_results": {"notes": ["The formation energy is relative to double hcp La, ω-Zr (lower in r²SCAN than its usual form), fcc Pt and diamond Ge.", "The ZrPtGe in the mixture lies 58 meV per atom below a measured form, which is in space group Pnma (COD 8103046).", "No lower state came from starting with parallel or opposed spins."]}, "run_times": {"relaxation_and_ground_state": ["The learned potential PET-MAD, first guess at the structure, which DFT may not use (10 atoms): 14 s on 4 vCPUs (AMD EPYC).", "r²SCAN single point, 9 runs (10 atoms): from 13 s (200 k-points, light settings) to 30 s (192 k-points, spin-polarised, light settings) on 4 vCPUs (AMD EPYC), summing to 3.2 min.", "r²SCAN single point, 3 runs (20 atoms, spin-polarised, light settings): from 21 s (100 k-points) to 32 s (128 k-points) on 16 vCPUs (AMD EPYC), summing to 75 s.", "r²SCAN relaxation (10 atoms, 196 k-points, 4 steps): 12 s on 16 vCPUs (AMD EPYC).", "r²SCAN single point with band energies (10 atoms, 256 k-points, bands at 121 k-points): 14 s on 16 vCPUs (AMD EPYC).", "r²SCAN single point with density of states (10 atoms, 147 k-points, 1,176-point k-mesh for the density of states): 13 s on 16 vCPUs (AMD EPYC).", "r²SCAN+SOC single point with density of states (10 atoms, 147 k-points, 1,176-point k-mesh for the density of states): 42 s on 16 vCPUs (AMD EPYC).", "Together these used 55 vCPU-minutes."]}}